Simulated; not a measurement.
{"property": "hyperfine couplings of a paramagnetic defect, as ESR and ENDOR would see them", "host": "wurtzite AlN", "formula": "AlN", "defect": "Hf on a site of Al next to an interstitial N", "symbol": "Hf_Al–N_i", "charge": 1, "spin_S": "1/2", "method": "Every coupling is calculated by DFT, and not measured, in the plane-wave PAW program VASP 6.6.1 (a patched build), with the tensors as in Szász, Hornos, Marsman and Gali (Phys. Rev. B 88, 075202). Each is under its method's name: the screened hybrid HSE06; DD-PBE0, an unscreened hybrid with a share of 1/ε∞ = 0.236 of exact exchange (with ε∞ from r²SCAN in our DFT code); the meta-GGA r²SCAN; or the GGA PBEsol. With less exact exchange a trapped carrier tends to spread further. The cell has 160 sites, on r²SCAN's lattice from our DFT code, with the Γ point alone, a cutoff of 400 eV and the PAW files Al_GW, Hf_sv and N. The starting structure and the spin came from an earlier search over sites, shapes and spins, in r²SCAN and HSE06 in our DFT code. HSE06 relaxed it at that spin, aiming at forces under 0.05 eV/Å. Each method was then made self-consistent at that one structure and spin, from HSE06's orbitals. To show the one k-point's error, which is probably smaller in the hybrids, PBEsol was also run on a 2×2×2 Monkhorst–Pack mesh. The contact term includes VASP's perturbative term for the core's polarisation at N, which VASP finds with a GGA's potential in every method. It leaves out the frozen core's polarisation at Al and Hf. No quadrupole coupling is given for Hf, as the field gradient there depends too much on the PAW file or on spin–orbit coupling. The calculation is scalar-relativistic, with no spin–orbit coupling, and so has no g shift and no orbital term. It has no vibrations either. Nuclear spins, moments and abundances are from EasySpin's table, after Stone (IAEA INDC(NDS)-0658 and 0650).", "lab_check": "For nuclei other than transition-metal guests' own, the method passed its check against 73 measured couplings of 45 centres: HSE06's median error in a coupling's size was 7%, with 65 within 30%. DD-PBE0's was 7%, r²SCAN's 10% and PBEsol's 19%. HSE06's median error in 16 measured quadrupole couplings' sizes was 8%, and 58 of 71 centres had the point group of their source's model. Signs weren't checked, and many of the measured values were read from abstracts or from others' tables. Another 8 measured centres have no finished calculation.", "known_error": "In tests in HSE06 on a few centres, the largest coupling of the atom with the most spin changed by up to 7% in a cell twice as large (5 centres, in SiC, AlN, Si₃N₄ and HfO₂), by up to 3% with a higher cutoff and finer grids (9 centres), and by under 1% when relaxed further (10). In the first two of those tests, weaker couplings changed by up to 11% and 6%. All of those were at the Γ point. For five more centres in smaller cells of InGaZnO₄, In₂O₃ and ZnO, three of them at a mean-value point, the higher cutoff and finer grids changed none by over 4%. In narrower gaps the spin reaches further, and the errors are larger: for Se⁺ in Si, in PBEsol, 512 sites on a mesh changed the nearest Si's coupling by about 20%, and a weaker one by over a factor of two. Each PAW file was tested on a few small radicals or free ions, against all-electron X2C in PySCF in the same functional, with the coupling's operator by our own code. Each isotope below has VASP's error in a for the worst test with s-like spin, and for the worst with pure p or d spin, whose a comes from polarisation alone, where there was such a test. Those errors are percentages of the all-electron HSE06 value, and a positive one lies on the side away from zero. With p or d spin, much of r²SCAN's and PBEsol's difference from HSE06 in a is this error in the core's treatment, so b and the atoms' spins compare the functionals more fairly. The field gradients weren't tested in that way. Quadrupole couplings of B, Zn, Ga, Ge and In may be somewhat off. Searching 61 defects again, with three times the random moves, found a lower state at 7 of their 183 stable charges (4%).", "definitions": "Couplings are for H = S·A·I, with the state's whole spin S, and include the sign of the isotope's magnetic moment. The isotropic part a is the contact term. The axial part b is half of the dipolar principal value of largest size, so an axial tensor has a + 2b along its axis and a − b across it. At g = 2, 28.0 MHz splits a line by 1 mT. Vzz is the electric field gradient's principal value of largest size, and η is |Vxx − Vyy|/|Vzz|. In the methods other than HSE06, b and Vzz are from the principal values whose axes lie nearest to HSE06's. An atom's spin is the net spin, in electrons, of all the space that is nearer to it than to any other atom, so a vacancy's is shared among its neighbours. The parts by angular momentum are those within its PAW sphere, which misses much of a diffuse orbital and can take in some of a neighbour's. Places are in Å from the defect's middle. They and the axes are in the Cartesian frame of the primitive cell below. A small v is a vacancy.", "notes": ["The quadrupole coupling of Al may be somewhat too small, through its PAW file."], "structure_in_HSE06": {"in_words": "One Hf lies on a 4-fold site of Al, with 6 N at 2.02 to 2.68 Å. One N lies 0.71 Å from a 4-fold site of N, with 1 N at 1.34 Å, 1 Al at 1.80 Å and 1 Hf at 2.05 Å. Those two atoms are 2.05 Å apart. Of the host's other atoms, these have drawn apart: N–Al from 1.89 to 2.94 Å.", "atoms_as_element_x_y_z_spin": ["Hf -0.05 0.00 -1.32 -0.01", "N 0.19 0.65 0.61 0.56", "N -0.14 -0.65 0.71 0.27", "Al -0.04 2.17 1.54 0.01", "N 1.66 -0.98 -1.74 0.00", "N -1.80 -0.97 -1.73 0.01", "N -0.08 2.04 -1.76 0.00", "Al 1.59 -1.03 1.47 0.02", "N 1.54 2.86 0.84 0.01"]}, "spin_on_all_atoms_by_element": {"HSE06": {"Al": 0.07, "Hf": -0.01, "N": 0.95}, "DD-PBE0": {"Al": 0.07, "Hf": -0.01, "N": 0.94}, "r²SCAN": {"Al": 0.07, "Hf": -0.01, "N": 0.95}, "PBEsol": {"Al": 0.08, "Hf": -0.01, "N": 0.92}, "PBEsol on the mesh": {"Al": 0.08, "Hf": -0.01, "N": 0.92}}, "isotopes": {"¹⁴N": {"I": "1", "γ/2π_MHz/T": 3.078, "Q_barn": 0.02044, "natural_abundance_percent": 99.632, "tests_on_radicals": {"with s-like spin": {"all_electron_a_in_HSE06_MHz": 127, "VASP's_error_percent": {"HSE06": 2, "r²SCAN": 13, "PBEsol": 5}}, "with pure p spin": {"all_electron_a_in_HSE06_MHz": 26.2, "VASP's_error_percent": {"HSE06": 6, "r²SCAN": 67, "PBEsol": 22}}, "VASP's_error_in_b_in_HSE06_percent": 3}}, "¹⁷⁷Hf": {"I": "7/2", "γ/2π_MHz/T": 1.728, "Q_barn": 3.37, "natural_abundance_percent": 18.6, "tests_on_radicals": {"with pure d spin": "none", "with s-like spin": {"all_electron_a_in_HSE06_MHz": 511, "VASP's_error_percent": {"HSE06": 10, "r²SCAN": 10, "PBEsol": 12}}, "VASP's_error_in_b_in_HSE06_percent": -7}}, "²⁷Al": {"I": "5/2", "γ/2π_MHz/T": 11.103, "Q_barn": 0.1466, "natural_abundance_percent": 100.0, "tests_on_radicals": {"with s-like spin": {"all_electron_a_in_HSE06_MHz": 640, "VASP's_error_percent": {"HSE06": -1, "r²SCAN": -5, "PBEsol": 0}}, "with pure p spin": {"all_electron_a_in_HSE06_MHz": -118, "VASP's_error_percent": {"HSE06": 4, "r²SCAN": 11, "PBEsol": -4}}, "VASP's_error_in_b_in_HSE06_percent": 0}}}, "about_the_shells": "No symmetry was imposed on the runs. The approximate point group has those of the crystal's operations that keep the nearby atoms within 0.07 Å (0.2 Å in a flexible network, if its bonds match), and the main spins and their couplings within 15%, in HSE06 or on a mesh if one was run. Spins and tensors are averaged over it, since the supercell and its k-point often have less symmetry than the defect. Where they split like nuclei by more than that, the group found is too low. A shell is the nuclei of one element that lie about as far from the defect's middle and whose principal values match within about 5% of the largest, by symmetry or by chance. Its values are their mean, and its place, neighbours and axis are those of one of them. Only the defect's own atoms, those with the most spin and the most strongly coupled are given, and none that lies nearly as close to the defect's image in the next cell. The values are for one frozen structure, whose spin can be gathered on fewer atoms than ESR finds. A real centre that hops or tunnels between like distortions shows their average, and one on another of the host's sites may differ.", "approximate_point_group": "C1", "shells": [{"nucleus": "¹⁴N", "count": 1, "role": "the defect's own and the one with the most spin in HSE06", "place_Å": "0.19 0.65 0.61", "neighbours": "1 N at 1.34 Å, 1 Al at 1.80 Å and 1 Hf at 2.05 Å", "spin_on_each_atom": {"HSE06": 0.559, "DD-PBE0": 0.557, "r²SCAN": 0.547, "PBEsol": 0.493, "PBEsol on the mesh": 0.493}, "spin_in_its_sphere_in_HSE06": {"s": 0.015, "p": 0.373}, "isotropic_a_MHz": {"HSE06": 23.3, "DD-PBE0": 22.6, "r²SCAN": 38.4, "PBEsol": 14.6, "PBEsol on the mesh": 14.6}, "core's_part_of_a_in_HSE06_MHz": -29.2, "axial_b_MHz": {"HSE06": 29.4, "DD-PBE0": 29.3, "r²SCAN": 29.4, "PBEsol": 25.4, "PBEsol on the mesh": 25.4}, "principal_values_in_HSE06_MHz": [82.1, -6.86, -5.24], "axis_of_b_in_HSE06": "0.97 -0.21 0.12", "quadrupole_coupling_eQVzz/h_MHz": {"HSE06": -4.23, "DD-PBE0": -4.23, "r²SCAN": -4.21, "PBEsol": -3.84, "PBEsol on the mesh": -3.84}, "η_in_HSE06": 0.03}, {"nucleus": "¹⁴N", "count": 1, "role": "the defect's own", "place_Å": "-0.14 -0.65 0.71", "from_the_nearest_atom_with_the_most_spin_Å": 1.34, "neighbours": "1 N at 1.34 Å, 2 Al at 1.86 to 1.93 Å and 1 Hf at 2.14 Å", "spin_on_each_atom": {"HSE06": 0.271, "DD-PBE0": 0.271, "r²SCAN": 0.267, "PBEsol": 0.266, "PBEsol on the mesh": 0.268}, "spin_in_its_sphere_in_HSE06": {"s": 0.006, "p": 0.19}, "isotropic_a_MHz": {"HSE06": 7.64, "DD-PBE0": 7.21, "r²SCAN": 15.7, "PBEsol": 4.37, "PBEsol on the mesh": 4.4}, "core's_part_of_a_in_HSE06_MHz": -15.3, "axial_b_MHz": {"HSE06": 15.9, "DD-PBE0": 15.9, "r²SCAN": 15.8, "PBEsol": 15.1, "PBEsol on the mesh": 15.2}, "principal_values_in_HSE06_MHz": [39.5, -8.8, -7.81], "axis_of_b_in_HSE06": "0.97 -0.21 0.12", "quadrupole_coupling_eQVzz/h_MHz": {"HSE06": -3.27, "DD-PBE0": -3.27, "r²SCAN": -3.24, "PBEsol": -3.03, "PBEsol on the mesh": -3.04}, "η_in_HSE06": 0.88}, {"nucleus": "¹⁷⁷Hf", "count": 1, "role": "the defect's own", "place_Å": "-0.05 0.00 -1.32", "from_the_nearest_atom_with_the_most_spin_Å": 2.05, "neighbours": "6 N at 2.02 to 2.68 Å", "spin_on_each_atom": {"HSE06": -0.011, "DD-PBE0": -0.01, "r²SCAN": -0.012, "PBEsol": -0.005, "PBEsol on the mesh": -0.005}, "spin_in_its_sphere_in_HSE06": {"s": -0.001, "d": -0.015}, "isotropic_a_MHz": {"HSE06": -16.1, "DD-PBE0": -16.0, "r²SCAN": -16.9, "PBEsol": -13.4, "PBEsol on the mesh": -13.3}, "axial_b_MHz": {"HSE06": 1.6, "DD-PBE0": 1.61, "r²SCAN": 1.74, "PBEsol": 2.14, "PBEsol on the mesh": 2.15}, "principal_values_in_HSE06_MHz": [-17.8, -17.5, -12.9], "axis_of_b_in_HSE06": "0.98 -0.16 -0.12"}, {"nucleus": "²⁷Al", "count": 1, "place_Å": "-1.78 -1.06 1.49", "from_the_nearest_atom_with_the_most_spin_Å": 2.75, "neighbours": "4 N at 1.85 to 1.87 Å", "spin_on_each_atom": {"HSE06": 0.026, "DD-PBE0": 0.026, "r²SCAN": 0.026, "PBEsol": 0.027, "PBEsol on the mesh": 0.027}, "spin_in_its_sphere_in_HSE06": {"s": 0.007, "p": 0.015, "d": 0.007}, "isotropic_a_MHz": {"HSE06": 57.1, "DD-PBE0": 57.7, "r²SCAN": 58.7, "PBEsol": 59.3, "PBEsol on the mesh": 55.6}, "axial_b_MHz": {"HSE06": 7.27, "DD-PBE0": 7.3, "r²SCAN": 7.15, "PBEsol": 7.24, "PBEsol on the mesh": 7.27}, "principal_values_in_HSE06_MHz": [71.6, 49.9, 49.7], "axis_of_b_in_HSE06": "0.75 0.39 -0.53", "quadrupole_coupling_eQVzz/h_MHz": {"HSE06": 8.3, "DD-PBE0": 8.3, "r²SCAN": 7.88, "PBEsol": 7.94, "PBEsol on the mesh": 7.91}, "η_in_HSE06": 0.51}, {"nucleus": "²⁷Al", "count": 1, "place_Å": "1.59 -1.03 1.47", "from_the_nearest_atom_with_the_most_spin_Å": 2.35, "neighbours": "4 N at 1.86 to 1.93 Å", "spin_on_each_atom": {"HSE06": 0.019, "DD-PBE0": 0.019, "r²SCAN": 0.018, "PBEsol": 0.022, "PBEsol on the mesh": 0.023}, "spin_in_its_sphere_in_HSE06": {"s": 0.002, "p": 0.005, "d": 0.01}, "isotropic_a_MHz": {"HSE06": 21.7, "DD-PBE0": 22.3, "r²SCAN": 24.8, "PBEsol": 28.4, "PBEsol on the mesh": 29.3}, "axial_b_MHz": {"HSE06": 4.51, "DD-PBE0": 4.54, "r²SCAN": 4.35, "PBEsol": 4.58, "PBEsol on the mesh": 4.62}, "principal_values_in_HSE06_MHz": [30.7, 17.4, 16.9], "axis_of_b_in_HSE06": "0.90 -0.13 0.42", "quadrupole_coupling_eQVzz/h_MHz": {"HSE06": 12.7, "DD-PBE0": 12.7, "r²SCAN": 12.2, "PBEsol": 12.6, "PBEsol on the mesh": 12.5}, "η_in_HSE06": 0.34}, {"nucleus": "¹⁴N", "count": 2, "place_Å": "1.53 -2.78 0.83", "from_the_nearest_atom_with_the_most_spin_Å": 3.68, "neighbours": "4 Al at 1.86 to 1.90 Å", "spin_on_each_atom": {"HSE06": 0.029, "DD-PBE0": 0.029, "r²SCAN": 0.033, "PBEsol": 0.037, "PBEsol on the mesh": 0.038}, "spin_in_its_sphere_in_HSE06": {"s": 0.002, "p": 0.02}, "isotropic_a_MHz": {"HSE06": 6.11, "DD-PBE0": 6.09, "r²SCAN": 7.0, "PBEsol": 6.0, "PBEsol on the mesh": 6.04}, "core's_part_of_a_in_HSE06_MHz": -1.44, "axial_b_MHz": {"HSE06": 1.63, "DD-PBE0": 1.64, "r²SCAN": 1.84, "PBEsol": 1.98, "PBEsol on the mesh": 2.0}, "principal_values_in_HSE06_MHz": [9.38, 4.49, 4.46], "axis_of_b_in_HSE06": "-0.52 0.86 -0.01", "quadrupole_coupling_eQVzz/h_MHz": {"HSE06": -0.44, "DD-PBE0": -0.44, "r²SCAN": -0.41, "PBEsol": -0.35, "PBEsol on the mesh": -0.35}, "η_in_HSE06": 0.57}, {"nucleus": "²⁷Al", "count": 1, "place_Å": "-0.04 2.17 1.54", "from_the_nearest_atom_with_the_most_spin_Å": 1.8, "neighbours": "4 N at 1.80 to 1.86 Å", "spin_on_each_atom": {"HSE06": 0.008, "DD-PBE0": 0.008, "r²SCAN": 0.006, "PBEsol": 0.009, "PBEsol on the mesh": 0.009}, "spin_in_its_sphere_in_HSE06": {"s": -0.001, "p": -0.002, "d": 0.005}, "isotropic_a_MHz": {"HSE06": -6.96, "DD-PBE0": -6.67, "r²SCAN": -7.57, "PBEsol": -1.24, "PBEsol on the mesh": -1.83}, "axial_b_MHz": {"HSE06": 2.02, "DD-PBE0": 2.03, "r²SCAN": 1.83, "PBEsol": 1.96, "PBEsol on the mesh": 1.98}, "principal_values_in_HSE06_MHz": [-9.29, -8.67, -2.91], "axis_of_b_in_HSE06": "0.11 0.74 0.66", "quadrupole_coupling_eQVzz/h_MHz": {"HSE06": 5.93, "DD-PBE0": 5.92, "r²SCAN": 5.52, "PBEsol": 5.35, "PBEsol on the mesh": 5.23}, "η_in_HSE06": 0.32}, {"nucleus": "²⁷Al", "count": 1, "place_Å": "3.07 -3.62 1.44", "from_the_nearest_atom_with_the_most_spin_Å": 5.21, "neighbours": "4 N at 1.86 to 1.89 Å", "spin_on_each_atom": {"HSE06": 0.003, "DD-PBE0": 0.003, "r²SCAN": 0.004, "PBEsol": 0.005, "PBEsol on the mesh": 0.005}, "spin_in_its_sphere_in_HSE06": {"s": 0.001, "p": 0.002, "d": 0.001}, "isotropic_a_MHz": {"HSE06": 5.88, "DD-PBE0": 6.02, "r²SCAN": 6.95, "PBEsol": 8.18, "PBEsol on the mesh": 8.28}, "axial_b_MHz": {"HSE06": 0.84, "DD-PBE0": 0.85, "r²SCAN": 0.95, "PBEsol": 1.16, "PBEsol on the mesh": 1.17}, "principal_values_in_HSE06_MHz": [7.56, 5.1, 4.99], "axis_of_b_in_HSE06": "0.84 -0.38 0.40", "quadrupole_coupling_eQVzz/h_MHz": {"HSE06": 2.36, "DD-PBE0": 2.37, "r²SCAN": 2.31, "PBEsol": 2.25, "PBEsol on the mesh": 2.21}, "η_in_HSE06": 0.17}], "agreement_between_methods": {"about": "Each is against HSE06. The overlap is 1 − Σ|s − s′|/Σ(|s| + |s′|) over all atoms, and is 1 where their spins are the same. The counts and the mean are over the shells above that have a principal value of 5 MHz or more in HSE06, and the mean is of the changes' sizes, in the principal value whose axis lies nearest to that of HSE06's largest. DD-PBE0 has nearly HSE06's share of exact exchange in this host, so their agreement is little test.", "DD-PBE0": {"overlap_of_the_atoms'_spins": 1.0, "shells_with_the_same_sign_of_a": "8 of 8", "same_strongest_shell": true, "mean_change_in_the_largest_principal_value_percent": 1}, "r²SCAN": {"overlap_of_the_atoms'_spins": 0.98, "shells_with_the_same_sign_of_a": "8 of 8", "same_strongest_shell": true, "mean_change_in_the_largest_principal_value_percent": 11}, "PBEsol": {"overlap_of_the_atoms'_spins": 0.93, "shells_with_the_same_sign_of_a": "8 of 8", "same_strongest_shell": false, "mean_change_in_the_largest_principal_value_percent": 22}}, "host_crystal": {"space_group": "P6_3mc", "primitive_cell_Å": ["3.1071 0.0000 0.0000", "-1.5536 2.6908 0.0000", "0.0000 0.0000 4.9789"], "supercell_matrix": [[-4, 0, 0], [1, -2, 2], [2, 5, 0]], "nearest_image_Å": 12.4}, "run_times": ["a rough start in PBEsol or PBEsol+U, an HSE06 relaxation, and the couplings in HSE06 and then in the three other methods, and in PBEsol on a mesh, in VASP (161 atoms): 4,538 s on 16 vCPUs (AMD EPYC)."]}